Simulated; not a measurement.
{"formula": "SrCa2HgF8", "space_group": "Pmmm", "property": "orbital make-up of the electronic states", "method": {"name": "r²SCAN, with Löwdin's projections of the states", "program": "our DFT code", "known_error": "In our tests on 61 crystals, our DFT code and VASP agreed within 0.05 eV on a centre and 1 point on a share nine times in ten, but another choice of orbitals often changes a share by 10 to 60% of itself, and typically moves a centre by 0.1 eV, or by 0.3 for an early metal's d and 0.7 for a metal's p."}, "notes": ["Our DFT code projects the states on free atoms' orbitals, made orthogonal by Löwdin's method, and our own script averages over energy, so counts and shares are approximate.", "A shell's centre is the mean energy of the middle 80% of its filled states, over all its element's atoms, and its marks are the means around their 10% and 90% points. Its count includes its share of the bonds, so a formally empty shell has one too.", "What a shell has below the lowest energy that is counted, as in the 2s bands of N, O and F, is left out, so its count can be short.", "Energies are from the valence-band top, and states are counted down to −12 eV, or −17 for Hg 5d. A shell may have gaps between its marks, so its centre is a mean and needn't be a level. Weight in a distant band can pull a mark far out, and the centre too.", "The shares of the highest filled and the lowest empty state are means over any states that are degenerate with them. Those within 0.3 eV can differ, since a flatter band nearby can outweigh that state.", "The empty d shells of Sr and Ca are projected on for the shares, and not for the counts.", "The d shells of Sr and Ca are wide enough to take in part of the neighbours' states, so their weight in the filled states can be too high.", "These states are calculated without spin–orbit coupling, which would split Hg 5d.", "The remaining notes are on the crystal's structure and ground state.", "The gap of a halide in r²SCAN is typically 25 to 35% too narrow, by our tests.", "With spin–orbit coupling a gap in r²SCAN is usually too narrow, so it needn't be nearer the real one than the gap without."], "caution": "Some of these results are doubtful; see the notes after them.", "structure": {"cell": {"a": 3.93, "b": 5.586, "c": 7.826}, "sites": [["Sr", "1a", 0, 0, 0], ["Ca", "2t", 0.5, 0.5, 0.2541], ["Hg", "1c", 0, 0, 0.5], ["F", "2o", 0.5, 0.2642, 0], ["F", "2p", 0.5, 0.2547, 0.5], ["F", "4u", 0, 0.2601, 0.256]], "relaxed_in": "r²SCAN", "starting_structure": "a calculated one from the Alexandria database"}, "values": {"filled_shells": {"Hg 5d": {"electrons_per_atom": 9.9, "centre_eV": -3.24, "lower_mark_eV": -4.2, "upper_mark_eV": -0.6}, "F 2p": {"electrons_per_atom": 5.8, "centre_eV": -1.76, "lower_mark_eV": -3.2, "upper_mark_eV": -0.7}}, "shares_within_0.3_eV_of_the_valence_band_top_percent": {"F 2p": 74, "Hg 5d": 24, "Ca 3d": 1, "the rest": 1}, "shares_within_0.3_eV_of_the_conduction_band_bottom_percent": {"F 2p": 18, "Sr 4d": 1, "the rest": 80}, "shares_of_the_highest_filled_state_percent": {"F 2p": 72, "Hg 5d": 28}, "shares_of_the_lowest_empty_state_percent": {"F 2p": 15, "Sr 4d": 1, "the rest": 84}}, "ground_state": {"method": "r²SCAN", "program": "our DFT code", "energy_above_hull_meV_per_atom": 10, "magnetic_order": "none"}, "notes_on_the_results": {"notes": ["The rest of the states lies in shells that aren't named, such as most elements' outer s, or in no orbital, as between the atoms. At the conduction-band bottom it is so large that the named shells are a poor description. Most metals' empty p shells aren't projected on, so their neighbours' counts and shares take in part of that weight."]}, "run_times": {"this_property": ["Our DFT code, r²SCAN single point with density of states, 2 runs (12 atoms, 140 k-points, 980-point k-mesh for the density of states): 21 to 25 s each on 16 vCPUs (Intel Xeon).", "Of these, the runs added for the analysis of the shells (methods run: r²SCAN) used 6.7 vCPU-minutes.", "Of these, the runs added for the analysis of the band edges (methods run: r²SCAN) used 5.6 vCPU-minutes.", "A calculation may also rest on runs that weren't added for it."]}}